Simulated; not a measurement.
{"formula": "HgZnTe2", "space_group": "Pmc2_1", "property": "second-order optical susceptibility", "method": {"name": "r²SCAN perturbation theory to third order, for the electrons at low frequency with the ions held, on the structure from r²SCAN+rVV10", "program": "The DFT code, with our own scripts for the figures over directions", "known_error": "The error of these figures isn't known, since our tests against measurement counted no such run."}, "notes": ["The response has local fields but no excitons, and keeps r²SCAN's own gap, which is about 0.6 eV on its k-mesh, though a mesh can miss the band edges.", "If spin–orbit coupling, which this response leaves out, makes the real gap narrower than r²SCAN's is without it, the electrons' response is probably larger, and if it closes or inverts the gap these values don't hold.", "The remaining notes are on the crystal's structure and ground state.", "The ground state's two gaps alone don't show whether spin–orbit coupling has inverted the bands.", "Without spin–orbit coupling, a narrow gap in r²SCAN+rVV10 of a compound of Sb, Te, Hg or Tl can be too wide as well as too narrow.", "With spin–orbit coupling a gap in r²SCAN+rVV10 is usually too narrow, unless the bands are inverted, so it needn't be nearer the real one than the gap without."], "caution": "Some of these results are doubtful; see the notes after them.", "values": {"powder_d_pm_per_V": null, "largest_d_with_pump_and_harmonic_polarised_alike_pm_per_V": null}, "structure": {"cell": {"a": 4.421, "b": 7.71, "c": 7.327}, "sites": [["Hg", "2a", 0, 0.1731, 0], ["Zn", "2b", 0.5, 0.3364, 0.4907], ["Te", "2a", 0, 0.1769, 0.3834], ["Te", "2b", 0.5, 0.3497, 0.8512]], "relaxed_in": "r²SCAN+rVV10", "starting_structure": "a calculated one from the Alexandria database"}, "ground_state": {"method": "r²SCAN+rVV10", "program": "dft", "energy_above_hull_meV_per_atom": 13, "magnetic_order": "none"}, "notes_on_the_results": {"notes": ["This run failed a check, so its figures are only in these notes, as calculated, and aren't given as values. In r²SCAN+rVV10 the least direct gap is only 0.55 eV, under our limit of 0.7 eV, below which a response of third order depends strongly on the gap, and may not be converged.", "d = χ⁽²⁾/2 in pm/V, with x, y and z along a, b and c: d₃₃ = +193, d₃₂ = −81.7, d₃₁ = −68.3, and symmetry gives the rest.", "Kurtz and Perry's root mean square over orientations, as for a powder, is 92.7 pm/V. With the pump and its harmonic polarised alike, d reaches 193 pm/V, along c.", "The electrons' refractive index at low frequency is 3.120 for light polarised along a, 3.128 along b and 3.152 along c. Miller's ratio, the powder's d over the cube of the mean susceptibility of 8.82, is 0.135 pm/V. The run bounds its own numerical error at 0.14 pm/V in an entry of d.", "The remaining notes are on the crystal's structure and ground state.", "Another structure of this formula, one built by analogy in space group I-42d, lies 10 meV per atom below the crystal."]}, "run_times": {"this_property": ["r²SCAN DFPT Raman tensors and χ⁽²⁾ with their ground state (8 atoms, 60 k-points, 546-point k-mesh for the density and further k-points of its own for the field's response): 12 min on 16 vCPUs (AMD EPYC)."]}}